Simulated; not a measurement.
{"subject": "Segregation of Pd to the coincidence interface of Ru(0001) with Ti-terminated TiN(111)", "series": ["Guests at the coincidence interface of Ru(0001) with Ti-terminated TiN(111), in which the guest changes", "Pd at the interfaces of Ru (hcp), in which the other material or the faces that meet changes"], "method": "Plane-wave PAW r²SCAN, at a cutoff of 510 eV, with no spin–orbit coupling, zero-point energy or entropy. The periodic cell has 187 sites and one guest for every 1.01 nm² of the interface, 10.8 Å from its images. Its size is fixed, and its second interface, whose atoms are held, is 12.9 Å away across the Ru. The learned potential PET-MAD proposed forms at the interface from 27 starts. r²SCAN relaxed 7 of those forms, mostly the likeliest to be lowest. The perfect crystal, in a cell of 96 sites, was searched likewise. The starts had the guest both on sites and in holes, and an atom that it replaces goes to the perfect crystal. A guest beside a vacancy wasn't tried, and a large one may lie lower there. Nor was it tried on the sites of the TiN or inside that, where it may lie lower. Relaxations ran to 0.015 eV/Å, looser than the program's default, on 4 k-points with a Gaussian smearing of 0.25 eV. Each energy is a single point on 25 k-points, at a smearing of 0.15 eV, with a search for lower electronic states, extrapolated to no smearing. In those the program solves a few k-points and interpolates to the rest, which isn't its default, and the search's trials take a coarser mesh. The other cells' meshes are about as dense. The other methods are such single points on r²SCAN's lowest structures, scaled to their own volume of Ru: PBEsol (480 eV, lengths × 0.9954) and RPBE (480 eV, lengths × 1.0116). Neighbours are an element's atoms up to 1.25 times as far as its nearest. A segregation energy is a form's energy less that of the guest's lowest form in the perfect crystal, so a negative one means that the interface binds it. Whether the guest would dissolve or precipitate isn't tested.", "known_errors": "In our tests on 6 cases at interfaces, twice the area moved the lowest segregation energy by 0.04 eV on average (8% of the mean size, and at most 0.11 eV), and the change in the work of separation by 0.07 eV on average (8% of the mean size, and at most 0.18 eV). Harder searches on other potentials found a form over 0.05 eV lower, in the bulk or at the interface, in none of 20 random cases, and on the faces in 4 of 20. None of those tests had a compound wire or SiO2. ", "lab_check": "Too few measurements could be compared to pass or fail our segregation energies at interfaces. Against the only one, a loosely measured enthalpy at Al's interface with Al₂O₃, r²SCAN bound the guest too weakly, by 57% of the measured size.", "clean_interface": {"method": "r²SCAN", "surface_cells_of_wire_and_partner": [16, 13], "angle_between_their_shortest_lattice_vectors_deg": 13.9, "wire_strain_percent": 0, "partner_principal_strains_percent": [0.3, 0.3], "wire_thickness_A": 12.9, "partner_thickness_A": 9.5, "wire_atoms_in_a_full_layer": 16, "wire_atoms_added_at_the_interface": 0, "wires_outer_layers": [{"atoms": 16, "spacing_from_the_partners_first_layer_A": 2.24}], "pairs_across_the_interface": {"Ru-N": {"shortest_A": 3.45}, "Ru-Ti": {"shortest_A": 2.41, "within_3.67_A": {"pairs_per_nm2": 53.3, "mean_A": 2.99}}}, "work_of_separation_J_m2": 5.19, "work_of_parting_one_layer_within_the_wire_J_m2": 4.95, "found_by": "learned potentials' searches over translations and the number of the wire's atoms, with the lowest forms relaxed in r²SCAN. The orientation and termination were chosen, and the interface was kept sharp."}, "in_the_perfect_crystal": [{"form": "in place of Ru", "r²SCAN": {"site_without_the_guest": {"neighbours": "12 Ru at a mean 2.67 Å", "Voronoi_volume_A3": 13.5}, "guest_to_neighbours_A": {"Ru": [2.67, 2.67, 2.67, 2.67, 2.67, 2.67, 2.72, 2.72, 2.72, 2.72, 2.72, 2.72]}, "guest_Voronoi_volume_A3": 13.9, "largest_move_of_the_host_A": 0.03, "guest_Bader_charge_e": -0.28, "guest_Hirshfeld_moment_muB": 0.0}, "PBEsol": {"guest_Hirshfeld_moment_muB": 0.0}, "RPBE": {"guest_Hirshfeld_moment_muB": 0.0}}], "at_the_interface": [{"form": "in place of Ru, 1.1 Å from the plane", "such_places_per_nm2": 0.99, "r²SCAN": {"site_without_the_guest": {"neighbours": "9 Ru at a mean 2.67 Å, 3 Ti at a mean 2.83 Å and 1 N at a mean 3.45 Å", "Voronoi_volume_A3": 14.0}, "guest_to_neighbours_A": {"Ru": [2.67, 2.67, 2.67, 2.75, 2.75, 2.75, 2.75, 2.75, 2.75], "Ti": [2.75, 2.76, 2.76], "N": [3.31]}, "guest_Voronoi_volume_A3": 14.4, "largest_move_of_the_host_A": 0.04, "guest_Bader_charge_e": -0.67, "guest_Hirshfeld_moment_muB": 0.0, "segregation_energy_eV": -0.61}, "PBEsol": {"guest_Hirshfeld_moment_muB": 0.0}, "RPBE": {"guest_Hirshfeld_moment_muB": 0.0}}, {"form": "in place of Ru, 1.2 Å from the plane", "such_places_per_nm2": 2.96, "r²SCAN": {"site_without_the_guest": {"neighbours": "1 Ti at a mean 2.41 Å and 9 Ru at a mean 2.66 Å", "Voronoi_volume_A3": 14.1}, "guest_to_neighbours_A": {"Ti": [2.4], "Ru": [2.65, 2.66, 2.69, 2.7, 2.7, 2.71, 2.71, 2.72, 2.77]}, "guest_Voronoi_volume_A3": 14.6, "largest_move_of_the_host_A": 0.05, "guest_Bader_charge_e": -0.58, "guest_Hirshfeld_moment_muB": 0.0, "segregation_energy_eV": -0.55}}, {"form": "in place of Ru, 1.1 Å from the plane", "such_places_per_nm2": 2.96, "r²SCAN": {"site_without_the_guest": {"neighbours": "9 Ru at a mean 2.70 Å, 3 Ti at a mean 2.80 Å and 3 N at a mean 3.81 Å", "Voronoi_volume_A3": 14.2}, "guest_to_neighbours_A": {"Ti": [2.65, 2.66, 2.97], "Ru": [2.7, 2.73, 2.73, 2.73, 2.74, 2.76, 2.76, 2.77, 2.81], "N": [3.56, 3.8, 3.85]}, "guest_Voronoi_volume_A3": 14.7, "largest_move_of_the_host_A": 0.05, "guest_Bader_charge_e": -0.72, "guest_Hirshfeld_moment_muB": 0.0, "segregation_energy_eV": -0.55}}, {"form": "in place of Ru, 1.1 Å from the plane (the roomiest site)", "such_places_per_nm2": 2.96, "r²SCAN": {"site_without_the_guest": {"neighbours": "2 Ti at a mean 2.71 Å, 9 Ru at a mean 2.69 Å and 3 N at a mean 3.95 Å", "Voronoi_volume_A3": 14.3}, "guest_to_neighbours_A": {"Ti": [2.53, 2.82], "Ru": [2.68, 2.69, 2.7, 2.73, 2.74, 2.75, 2.75, 2.76, 2.8], "N": [3.39, 4.05, 4.22]}, "guest_Voronoi_volume_A3": 14.7, "largest_move_of_the_host_A": 0.05, "guest_Bader_charge_e": -0.66, "guest_Hirshfeld_moment_muB": 0.0, "segregation_energy_eV": -0.54}}, {"form": "in place of Ru, 1.1 Å from the plane", "such_places_per_nm2": 2.96, "r²SCAN": {"site_without_the_guest": {"neighbours": "2 Ti at a mean 2.71 Å, 9 Ru at a mean 2.69 Å and 3 N at a mean 3.97 Å", "Voronoi_volume_A3": 14.2}, "guest_to_neighbours_A": {"Ti": [2.53, 2.82], "Ru": [2.67, 2.68, 2.68, 2.71, 2.72, 2.75, 2.77, 2.78, 2.81], "N": [3.38, 4.03]}, "guest_Voronoi_volume_A3": 14.6, "largest_move_of_the_host_A": 0.05, "guest_Bader_charge_e": -0.65, "guest_Hirshfeld_moment_muB": 0.0, "segregation_energy_eV": -0.53}}, {"form": "in place of Ru, 1.1 Å from the plane", "such_places_per_nm2": 2.96, "r²SCAN": {"site_without_the_guest": {"neighbours": "1 Ti at a mean 2.45 Å and 9 Ru at a mean 2.70 Å", "Voronoi_volume_A3": 14.2}, "guest_to_neighbours_A": {"Ti": [2.44, 3.04], "Ru": [2.69, 2.69, 2.7, 2.72, 2.74, 2.75, 2.77, 2.78, 2.81]}, "guest_Voronoi_volume_A3": 14.7, "largest_move_of_the_host_A": 0.05, "guest_Bader_charge_e": -0.67, "guest_Hirshfeld_moment_muB": 0.0, "segregation_energy_eV": -0.5}}, {"form": "in place of Ru, 3.3 Å from the plane (the tightest site)", "such_places_per_nm2": 2.96, "r²SCAN": {"site_without_the_guest": {"neighbours": "12 Ru at a mean 2.66 Å", "Voronoi_volume_A3": 13.3}, "guest_to_neighbours_A": {"Ru": [2.62, 2.63, 2.63, 2.67, 2.68, 2.68, 2.7, 2.71, 2.71, 2.73, 2.75, 2.75]}, "guest_Voronoi_volume_A3": 13.7, "largest_move_of_the_host_A": 0.06, "guest_Bader_charge_e": -0.26, "guest_Hirshfeld_moment_muB": 0.0, "segregation_energy_eV": -0.1}}], "lowest_form": {"segregation_energy_eV": {"r²SCAN": -0.61, "PBEsol": -0.61, "RPBE": -0.58}, "agreement": "The methods agree on the sign. In r²SCAN, PBEsol and RPBE the interface binds the guest. They span 0.03 eV, or 5% of the largest."}, "cohesion": {"method": "The cell is parted between its two materials by 13 Å of vacuum, with a dipole correction, and relaxed. The change in the work of separation is the guest's energy on the faces less that in its lowest form at the interface (Rice and Wang's measure), so a positive one strengthens it and a negative one embrittles it. This is ideal brittle parting, with no plasticity, and it matters only as far as the guest gathers there. r²SCAN relaxed 3 of the potential's forms on the faces. The two materials stay joined at the cell's second interface.", "lab_check": "This sort missed its lab check, of the sign of a guest's effect on adhesion. With the guest in the lowest form that counted on either face, r²SCAN (in some cases r²SCAN+rVV10) had the right sign in 12 of 13 cases where it lowers a measured adhesion, and in 6 of 11 where it raises one (3 of 11 before we found values on oxides' faces unsound, and stopped counting them). With the guest kept on the wire's face those were 9 of 13 and 9 of 11. Most of the measurements are loose, and a bare face can be far more reactive than a real one.", "doubts": ["Some of these results are doubtful; see the notes after them."], "with_the_guest_on_the_face_of_the_wire": {"form": "in place of Ru, 0.2 Å beyond the outermost plane of the face of Ru", "r²SCAN": {"site_without_the_guest": {"neighbours": "9 Ru at a mean 2.66 Å"}, "guest_to_neighbours_A": {"Ru": [2.73, 2.73, 2.73, 2.74, 2.74, 2.74, 2.74, 2.74, 2.74]}, "largest_move_of_the_host_A": 0.04, "guest_Bader_charge_e": -0.3, "guest_Hirshfeld_moment_muB": 0.0, "change_in_work_function_eV": -0.01, "segregation_energy_eV": -0.84}, "PBEsol": {"guest_Hirshfeld_moment_muB": 0.0}, "RPBE": {"guest_Hirshfeld_moment_muB": 0.0}, "change_in_work_of_separation_eV_per_guest": {"r²SCAN": -0.22, "PBEsol": -0.19, "RPBE": -0.26}, "at_this_coverage": {"r²SCAN": {"J_m2": -0.03, "percent_of_the_clean_work": -0.7}}, "agreement": "The methods agree on the sign. In r²SCAN, PBEsol and RPBE it lowers the work of this parting, which isn't the easiest. They span 0.07 eV, or 27% of the largest."}, "with_the_guest_on_the_face_of_the_other_material": {"form": "added, 1.9 Å beyond the outermost plane of the face of TiN", "r²SCAN": {"guest_to_neighbours_A": {"Ti": [2.56, 2.56, 2.56], "N": [3.07]}, "largest_move_of_the_host_A": 0.05, "guest_Bader_charge_e": -0.98, "guest_Hirshfeld_moment_muB": 0.24, "change_in_work_function_eV": -0.2, "segregation_energy_eV": -1.31}, "PBEsol": {"guest_Hirshfeld_moment_muB": 0.08}, "RPBE": {"guest_Hirshfeld_moment_muB": 0.19}, "change_in_work_of_separation_eV_per_guest": {"r²SCAN": -0.7, "PBEsol": -0.47, "RPBE": -0.92}, "at_this_coverage": {"r²SCAN": {"J_m2": -0.11, "percent_of_the_clean_work": -2.1}}, "agreement": "The methods agree on the sign. In r²SCAN, PBEsol and RPBE it lowers the work of separation of the interface. They span 0.45 eV, or 49% of the largest."}, "notes_on_the_results": {"doubts": ["In r²SCAN, PBEsol and RPBE, on the faces, the cell without the guest is magnetic, and the guest can change its moments.", "The clean Ru parts more easily within itself, so this isn't where the joint would break, and its own atoms may also gain by staying on the other face."]}}, "structure": {"about": "The lowest form at the interface, relaxed in r²SCAN, in Å, from the guest outwards. The interface is normal to z.", "cell": [[10.817, 0.0, 0.0], [-5.409, 9.368, 0.0], [5.409, -3.123, 22.366]], "atoms": "Pd 0.00 0.00 0.00; Ru 2.67 0.04 -0.13; Ru -1.30 -2.33 -0.13; Ru -1.37 2.29 -0.12; Ru 0.01 1.56 -2.26; Ru -1.36 -0.77 -2.26; Ru 1.37 2.38 -0.09; Ru 1.35 -0.79 -2.26; Ru 1.37 -2.38 -0.09; Ti -1.64 0.49 2.15; Ru -2.75 0.00 -0.09; Ti 1.27 1.18 2.15; Ti 0.41 -1.68 2.15; N 0.01 0.00 3.31; Ru 2.69 1.57 -2.26; Ru -2.71 1.54 -2.26; Ru 0.02 -3.12 -2.27; Ti -0.80 3.40 2.09; Ti -2.53 -2.40 2.09; Ti 3.36 -1.00 2.09; Ru 0.00 0.00 -4.36; N -2.88 -0.73 3.31; N 0.83 2.86 3.31; N -2.05 2.17 3.29; N 2.08 -2.14 3.31; N -0.84 -2.88 3.29; N 2.93 0.70 3.29; Ru 4.04 -2.39 -0.09; Ru -4.08 -2.30 -0.09; Ru 0.05 4.69 -0.09; Ru -1.32 3.90 -2.25; Ru -2.71 -3.10 -2.26; Ru 4.04 -0.80 -2.25; Ru -4.11 2.29 -0.22; Ru -4.09 -0.77 -2.25; Ru 1.38 3.93 -2.25; Ru 2.71 -3.15 -2.26; Ti -1.23 -1.21 4.49; Ti -0.42 1.67 4.49; Ti 1.67 -0.47 4.49; Ti -4.52 -0.26 2.11; Ti 2.05 4.05 2.11; Ti 2.50 -3.80 2.11; Ti -3.65 2.71 2.12; Ti -0.50 -4.53 2.12; Ti 4.19 1.81 2.12; Ru -1.34 2.34 -4.37; Ru -1.35 -2.34 -4.37; Ru 2.70 0.00 -4.37; Ru -2.71 -0.01 -4.37; Ru 1.35 2.35 -4.37; Ru 1.37 -2.34 -4.37; Ru -2.62 -4.60 -0.12; Ru 5.29 0.03 -0.12; Ru -2.67 4.57 -0.12; Ti -3.32 0.96 4.49; Ti 0.84 -3.37 4.48; Ti 2.51 2.40 4.49; N -1.66 0.47 5.75; N 1.25 1.20 5.75; N 0.43 -1.68 5.75; Ru -4.03 3.88 -2.31; N -4.94 1.44 3.25; N 3.74 3.56 3.25; N 1.23 -5.01 3.25; Ru -5.44 1.55 -2.31; N 5.03 -1.44 3.28; Ru -4.06 -2.34 -4.37; Ru 0.01 4.69 -4.37; Ru 4.06 -2.35 -4.36; Ru -4.05 2.33 -4.39; Ti -2.49 3.85 4.49; Ti 3.75 -2.63 4.49; Ti -2.08 -4.09 4.49; Ti 4.60 0.23 4.49; Ti 5.42 -3.12 2.12; Ru 5.41 -3.12 -2.23; N -0.84 3.36 5.74; N -2.49 -2.42 5.74; N 3.34 -0.96 5.74; Ru -1.34 -0.78 -6.54; Ru 0.00 1.55 -6.54; Ru 1.35 -0.78 -6.54; N 4.16 -4.30 3.28; Ru -2.68 4.68 -4.38; Ru -5.42 -0.02 -4.38; Ti 0.01 0.00 7.01; Ru -5.34 4.66 -0.22; Ru -6.78 2.42 -0.22; Ru -2.69 1.54 -6.52; Ru 0.02 -3.11 -6.52; Ru 2.69 1.56 -6.53; N -3.74 2.64 5.71; N -0.41 -4.57 5.71; N 4.17 1.92 5.71; N 2.50 -3.84 5.73; Ti -2.90 -0.73 6.98; Ti 0.83 2.88 6.98; Ti 2.10 -2.16 6.98; Ti -2.08 2.16 6.98; Ti -0.82 -2.89 6.98; Ti 2.92 0.72 6.98; Ti -5.40 3.12 4.45; Ru -1.34 3.89 -6.54; Ru -2.69 -3.11 -6.54; Ru 4.05 -0.78 -6.54; Ru -4.05 -0.79 -6.54; Ru 1.35 3.91 -6.54; Ru 2.72 -3.12 -6.54; Ru -6.76 3.93 -2.31; Ti 6.68 -1.93 4.49; N -0.46 1.67 8.21; N -1.21 -1.24 8.21; Ru -5.40 4.70 -4.39; N 1.69 -0.44 8.21; Ru -6.77 2.34 -4.39; N 5.42 -3.13 5.73; N 6.26 -0.25 5.73; N 7.07 -3.63 3.28; Ru -4.04 3.90 -6.51; Ru -5.41 1.55 -6.51; Ru 0.01 0.00 -8.67; Ti -4.98 1.44 6.97; Ti 3.75 3.59 6.97; Ti 1.25 -5.04 6.97; Ti 5.02 -1.43 6.97; Ti 5.82 -4.82 4.49; N -3.34 0.95 8.17; N 2.50 2.42 8.17; N 0.86 -3.38 8.17; Ru 5.41 -3.12 -6.54; Ru -1.37 2.32 -8.66; Ru -1.32 -2.35 -8.66; Ru -2.69 -0.03 -8.66; Ru 2.70 0.03 -8.65; Ru 1.33 2.35 -8.66; Ru 1.38 -2.32 -8.66; Ti 4.15 -4.32 6.97; N 4.60 0.26 8.16; N 3.76 -2.62 8.18; Ti -1.74 0.41 9.34; Ti 1.23 1.30 9.34; Ti 0.52 -1.72 9.34; Ru -4.05 2.31 -8.60; Ru -4.04 -2.35 -8.66; Ru 0.00 4.68 -8.66; Ru 4.06 -2.33 -8.66; Ti -2.48 -2.45 9.36; Ti 3.37 -0.93 9.36; Ru -6.76 3.91 -6.51; Ru -2.69 4.67 -8.64; Ru -5.42 0.00 -8.63; N -5.40 3.12 8.14; N 2.89 -5.52 8.16; Ru -8.12 4.71 -4.38; Ti -3.77 2.64 9.32; Ti -0.39 -4.59 9.32; Ti 4.18 1.95 9.32; Ti 2.55 -3.84 9.37; Ti 7.08 -3.63 6.97; N 6.68 -1.95 8.18; N 7.49 -5.29 5.73; Ru -1.32 -0.82 -10.82; Ru -0.04 1.56 -10.82; Ru 1.38 -0.74 -10.82; N 5.80 -4.81 8.18; Ru -5.38 4.70 -8.60; Ru -6.78 2.36 -8.60; Ru -2.78 1.48 -10.79; Ru 0.12 -3.16 -10.79; Ru 2.68 1.67 -10.79; Ti 5.42 -3.12 9.35; Ti 6.23 -0.28 9.37; Ru -1.37 3.88 -10.80; Ru -2.67 -3.13 -10.80; Ru 4.06 -0.76 -10.80; Ru -4.12 -0.82 -10.79; Ru 1.37 3.97 -10.79; Ru 2.77 -3.17 -10.79; Ti 4.54 -5.99 9.36; Ru -4.03 3.84 -10.69; Ru -5.47 1.57 -10.69; Ru 5.42 -3.13 -10.78; N 8.75 -4.11 8.16; Ru -8.10 4.69 -8.63; Ti 7.47 -5.25 9.37; Ru -6.71 3.95 -10.69"}, "run_times": ["relaxations with the learned potential PET-MAD, which propose the guest's sites, 3 runs (96 to 187 atoms): 105 to 193 s each on 16 vCPUs (AMD EPYC, Intel Xeon).", "r²SCAN relaxation, 5 runs (96 to 187 atoms): 80 to 761 s each on 8 vCPUs (AMD EPYC, Intel Xeon).", "r²SCAN single point, with a search for lower electronic states, in the DFT code, 2 runs (96 atoms): 664 to 872 s each on 8 vCPUs (AMD EPYC).", "PBEsol stresses of the perfect crystal, for its lattice, in the DFT code (2 atoms): 13 s on 16 vCPUs (AMD EPYC).", "PBEsol single point, with a search for lower electronic states, in the DFT code, 2 runs (96 atoms): 578 to 662 s each on 8 vCPUs (AMD EPYC, Intel Xeon).", "RPBE stresses of the perfect crystal, for its lattice, in the DFT code (2 atoms): 13 s on 16 vCPUs (AMD EPYC).", "RPBE single point, with a search for lower electronic states, in the DFT code, 2 runs (96 atoms): 558 to 588 s each on 8 vCPUs (AMD EPYC, Intel Xeon).", "r²SCAN relaxation, 8 runs (187 atoms): 264 to 1,196 s each on 16 vCPUs (AMD EPYC, Intel Xeon, Intel Xeon 6975P-C).", "r²SCAN single point, with a search for lower electronic states, in the DFT code, 2 runs (187 atoms): 74 to 123 s each on one H200.", "r²SCAN single point, with a search for lower electronic states, in the DFT code, in which at least one calculation stopped for want of memory: 462 s on 16 vCPUs (Intel Xeon).", "r²SCAN single point, with a search for lower electronic states, in the DFT code, 4 runs (187 to 188 atoms): 94 to 129 s each on one H100.", "r²SCAN single point, with a search for lower electronic states, in the DFT code, 6 runs (187 atoms): 1,200 to 3,075 s each on 16 vCPUs (AMD EPYC, Intel Xeon, Intel Xeon 6975P-C).", "PBEsol single point, with a search for lower electronic states, in the DFT code, 4 runs (187 to 188 atoms): 49 to 77 s each on one H100.", "PBEsol single point, with a search for lower electronic states, in the DFT code (187 atoms): 73 s on one H200.", "RPBE single point, with a search for lower electronic states, in the DFT code, 5 runs (187 to 188 atoms): 42 to 84 s each on one H100.", "r²SCAN relaxation (187 atoms): 51 s on one H200.", "r²SCAN relaxation, 4 runs (187 to 188 atoms): 50 to 66 s each on one H100."]}